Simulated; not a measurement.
{"formula": "Cs2AgLuBr6", "space_group": "Fm-3m", "property": "relaxed structure and formation energy", "method": {"name": "r²SCAN+rVV10", "program": "dft"}, "notes": ["A learned potential took the relaxation's first steps, and DFT finished it. No distortion of lower symmetry was looked for, except any that an order of spins or orbitals brings, so the crystal may be unstable against one.", "The hull is built from a list of measured and predicted phases of these elements, in the same method. Most of those were relaxed by a learned potential and then loosely by DFT, which in a few left the potential's cell as it was.", "In our tests the cohesive energies of 22 transition metals missed by 0.4 eV per atom on average, and a compound carries its elements' errors in proportion.", "The formation energy is relative to bcc Cs, fcc Ag, hcp Lu (ferromagnetic in r²SCAN+rVV10, unlike the real metal; the moments lower that metal by about 25 meV per Lu atom) and solid Br₂.", "Our list of phases has no other structure of this formula, so none was compared.", "r²SCAN+rVV10 puts Cu's and Ag's filled d levels too high, so such a compound's gap is typically 1 to 2 eV too narrow, and can close."], "structure": {"cell": {"a": 11.064}, "sites": [["Cs", "8c", 0.25, 0.25, 0.25], ["Ag", "4a", 0, 0, 0], ["Lu", "4b", 0.5, 0.5, 0.5], ["Br", "24e", 0.2542, 0, 0]], "relaxed_in": "r²SCAN+rVV10", "before_relaxation": {"source": "a guess, made by putting other elements into another crystal's structure, and relaxing or resizing it with learned potentials", "space_group": "Fm-3m", "cell": {"a": 11.165}, "sites": [["Cs", "8c", 0.25, 0.25, 0.25], ["Ag", "4a", 0, 0, 0], ["Lu", "4b", 0.5, 0.5, 0.5], ["Br", "24e", 0.2549, 0, 0]]}}, "values": {"formation_energy_eV_per_atom": -1.797, "energy_above_hull_meV_per_atom": 0, "cohesive_energy_eV_per_atom": 3.62, "band_gap_eV": 3.62, "gap_is_direct": false, "least_direct_gap_eV": 4.14, "density_g_per_cm3": 5.04, "volume_Å3_per_atom": 33.86, "magnetic_order": "none", "dimensions_of_bonding": 3, "is_polar": false, "nearest_neighbours_Å": {"Lu–Br": 2.72, "Ag–Br": 2.81, "Cs–Br": 3.91}, "neighbours": {"Cs": "12 Br at 3.91 Å [CsBr₁₂ cuboctahedron]", "Ag": "6 Br at 2.81 Å [AgBr₆ octahedron]", "Lu": "6 Br at 2.72 Å [LuBr₆ octahedron]", "Br": "1 Lu at 2.72 Å, 1 Ag at 2.81 Å and 4 Cs at 3.91 Å"}, "lowest_mixture_of_other_formulas": [{"formula": "Cs3Lu2Br9", "space_group": "R-3c", "share_of_atoms": 0.467, "formation_energy_eV_per_atom": -2.136, "structure_is_by_analogy": true}, {"formula": "Cs3LuBr6", "space_group": "C2/c", "share_of_atoms": 0.333, "formation_energy_eV_per_atom": -2.125, "structure_is_by_analogy": true}, {"formula": "AgBr", "space_group": "Fm-3m", "share_of_atoms": 0.2, "formation_energy_eV_per_atom": -0.436, "structure_is_from": "the Materials Project"}], "energy_above_that_mixture_meV_per_atom": -4}, "notes_on_the_results": {"notes": ["Through its 6 Br, Ag shares corners with 6 Lu. Through its 6 Br, Lu shares corners with 6 Ag. That count leaves out Cs.", "The relaxed crystal is itself among the listed phases, one built by analogy with a form of Cs₂AgCeBr₆.", "No moments survive from a start with parallel spins.", "The band gap is indirect, from L to Γ. The least direct gap lies at a point near k = (0.11, 0, 0). Here k is in the reciprocal axes of the conventional cell."], "on_the_method": {"known_error": "On compounds with a large volume per atom in our tests, it missed measured formation enthalpies by 0.06 eV per atom and volumes by 1.7% on average. Its competing phases and elements may have used any of our builds. Put on one zero, their energies agreed within 0.13 meV per atom in nine of ten, but about one magnetic run in fifty ended in another state."}}, "run_times": {"relaxation_and_ground_state": ["The learned potential PET-MAD, first guess at the structure, which DFT may not use (10 atoms): 10 s on 4 vCPUs (Intel Xeon).", "r²SCAN+rVV10 single point, 2 runs (10 atoms): 10 s (3×3×3 k-mesh, spin-polarised) and 15 s (5×5×5 k-mesh) on 4 vCPUs (Intel Xeon).", "r²SCAN+rVV10 relaxation (10 atoms, 3×3×3 k-mesh, 5 steps): 12 s on 4 vCPUs (Intel Xeon).", "r²SCAN+rVV10 single point with band energies, 3 runs (10 atoms, 3×3×3 k-mesh): from 7 s (bands at 5 k-points) to 19 s (bands at 21 k-points) on 4 vCPUs (Intel Xeon), summing to 41 s.", "Together these used 5.9 vCPU-minutes."]}}